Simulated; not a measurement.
{"material": "amorphous SiO₂/largely crystalline HfO₂ with an oxide layer of 75% Ga and 25% Sn", "family": "dipole layers between amorphous silica and largely crystalline hafnia", "design": {"dopant": "Ga", "codopant": "Sn", "share": 25}, "added_cations_1e14_per_cm2": {"Ga": 5.44, "Sn": 1.81}, "method": "Learned potentials made this structure. NEP89 quenched the two films, and PET-MAD relaxed them, and then, with every mass set to 25 u, melted the middle of the stack at 5000 K, held it at 3200 K for 4.5 ps, cooled it to 1400 K in 9 ps and then to 100 K, and relaxed it. r²SCAN at 500 eV (PAW, Γ point, dipole correction) then relaxed it for up to 12 steps, towards 0.12 eV/Å. Atoms tagged 0 stayed where the potentials put them, and those tagged 2 moved as one body. The undoped stacks' and crystalline oxides' values were calculated beforehand in the DFT code, with the same PAW files. A threshold shift is the vacuum step of a blank, which is the same stack with a layer of HfO₂, less this stack's.", "check_against_measurements": "This method missed its check: for six elements, differences between mean shifts were 0.32 V off, where 0.25 was allowed and predicting no change gives 0.44. That supports a large change's direction, and not its size. The other quantities are unchecked. No measured shift was compared for Ga. No measured shift was compared for Sn.", "limits": "There is no silicon channel, gate metal or fixed charge, and the layer was put at the interface by hand. The potentials have no explicit long-range electrostatics. PET-MAD's energies favour large dipoles more than r²SCAN's do, so it probably exaggerates differences between layers. The slab's free faces can set its gap. The melt's height is fixed by an assumed volume for each oxide, which the added thickness mostly repeats.", "note": "This is one small glass. Its step scatters from glass to glass by 0.6 to 1.2 V, depending on the layer, so only the mean of many is a prediction. A state's shares are as the DFT code divides it among the atoms, and another division would give other shares.", "zero_of_the_shifts": "The blank only adds HfO₂ to HfO₂, which should shift nothing, yet its vacuum step lies 0.26 ± 0.05 V from that of the stack with no layer, for an unknown cause. So the zero of these shifts is unsure by about that much, and those from the blank were mostly more negative than the measured ones.", "threshold_shift_of_all_cells_V": {"mean": 0.078, "standard_error": 0.067, "cells": 119, "mean_from_the_stack_with_no_layer": 0.344}, "r2SCAN": {"vacuum_step_hafnia_less_silica_eV": -2.192, "slab_gap_eV": 3.831, "highest_filled_state_shares": {"O": 0.95, "Si": 0.01, "Hf": 0.02, "Ga": 0.02, "Sn": 0.0}, "lowest_empty_state_shares": {"O": 0.5, "Si": 0.0, "Hf": 0.37, "Ga": 0.07, "Sn": 0.06}, "threshold_shift_V": 1.396, "largest_force_left_eV_per_angstrom": 0.075, "dopants": {"Ga": {"effective_coordination_number": 4.04, "oxygen_bond_angstrom": 1.859, "share_of_its_oxygens_on_Si": 0.33, "share_of_its_oxygens_on_Hf": 0.56}, "Sn": {"effective_coordination_number": 5.31, "oxygen_bond_angstrom": 2.032, "share_of_its_oxygens_on_Si": 0.0, "share_of_its_oxygens_on_Hf": 0.91}}, "Si_O_Si_bridges": 44, "oxygens_on_one_Si": 8, "O_O_bonds": 0}, "structure_from_the_learned_potentials": {"cell_angstrom": [10.5, 10.5, 29.0], "elements": "O Si O O Si O O O Si O O O Si Si O O Si O O Si Si Si O O O O O O O Si Si O O Si O Si Si O Si O O O O O O O Si O O Si O Si O Si O Si O O O Si O O O Si O O Si Si O O O O O O Hf O O Hf O Hf O Hf O O Hf O O O O O O Hf O O Hf Hf O O Hf O Hf O O O O O O Hf Hf Hf O Hf O Hf Hf O Hf O O O O Hf O O O Hf Hf O O Hf O O O Hf O O Hf O O O Hf O O O O O Ga Ga O O O O Ga Sn Sn Ga O O O O Ga Ga O O O", "tags": "111010011110011110000000011011011100110100001000111110100110100100001011222122221211212122112121111122112111112221121122112212211222121112221221111111111111111111111", "positions_angstrom": [[8.414, 8.02, 16.277], [7.828, 8.678, 14.898], [5.959, 6.157, 9.376], [5.727, 4.44, 7.569], [4.927, 8.858, 11.479], [9.86, 3.636, 6.169], [4.069, 10.345, 7.907], [7.705, 7.542, 10.784], [0.712, 1.827, 12.163], [6.848, 3.849, 9.925], [6.892, 5.634, 12.651], [3.89, 1.062, 5.565], [5.192, 7.603, 6.353], [6.06, 1.081, 11.052], [0.856, 4.793, 10.186], [3.206, 5.808, 9.442], [1.6, 6.084, 9.528], [2.062, 2.992, 5.918], [9.553, 6.292, 6.327], [6.739, 4.906, 8.726], [4.602, 10.347, 6.362], [10.162, 10.208, 6.795], [0.714, 2.523, 8.105], [4.682, 3.587, 5.481], [3.867, 2.398, 7.824], [8.733, 10.006, 14.394], [2.18, 1.28, 12.561], [0.279, 1.008, 5.997], [8.886, 2.287, 9.292], [8.449, 8.616, 9.726], [3.622, 2.554, 6.204], [1.334, 7.345, 10.528], [4.821, 1.566, 12.009], [7.116, 7.188, 12.273], [6.201, 0.14, 6.53], [4.479, 6.776, 9.197], [1.011, 7.304, 12.137], [0.483, 1.511, 10.591], [4.22, 1.172, 8.85], [3.186, 0.972, 10.094], [7.399, 4.626, 5.593], [4.439, 8.884, 5.655], [8.222, 4.952, 8.04], [5.248, 6.187, 5.558], [5.681, 1.391, 9.496], [1.017, 6.368, 8.034], [5.783, 4.693, 5.976], [9.318, 7.638, 8.663], [10.485, 6.011, 12.335], [0.023, 4.587, 11.578], [3.676, 9.7, 12.076], [3.426, 0.766, 11.703], [10.063, 1.055, 13.037], [8.778, 4.847, 6.493], [6.113, 9.962, 11.184], [7.301, 9.563, 7.032], [8.658, 9.953, 6.254], [0.741, 3.417, 12.452], [2.363, 6.93, 12.956], [10.303, 7.266, 7.418], [7.426, 1.841, 11.446], [10.142, 0.188, 8.349], [4.367, 7.405, 7.723], [8.085, 3.003, 10.493], [7.586, 9.566, 8.635], [0.325, 8.695, 6.764], [10.347, 1.604, 9.116], [0.586, 2.57, 6.49], [9.046, 4.001, 11.304], [6.732, 8.081, 6.63], [9.122, 9.641, 10.789], [4.413, 8.052, 10.193], [8.902, 9.44, 21.505], [5.402, 6.718, 21.704], [1.903, 8.192, 23.09], [5.622, 7.683, 17.775], [3.644, 1.796, 23.514], [0.149, 0.355, 21.984], [5.395, 4.188, 21.507], [0.149, 5.604, 21.991], [9.332, 3.2, 14.987], [5.404, 8.191, 23.094], [3.738, 5.39, 19.851], [3.786, 0.136, 19.868], [7.15, 0.354, 21.991], [0.603, 8.207, 18.724], [7.148, 1.793, 23.519], [6.296, 9.18, 15.092], [0.152, 9.487, 23.457], [1.9, 6.717, 21.702], [4.927, 10.156, 17.559], [8.769, 4.394, 19.239], [1.899, 1.468, 21.698], [5.64, 2.281, 17.987], [8.896, 2.94, 23.095], [2.087, 9.399, 19.459], [6.841, 0.235, 19.827], [7.009, 5.45, 19.77], [7.483, 1.459, 18.376], [9.062, 6.767, 18.512], [1.896, 2.94, 23.091], [7.155, 9.487, 23.467], [1.264, 2.85, 18.079], [2.078, 0.22, 17.936], [3.652, 7.048, 23.514], [3.38, 2.483, 16.346], [4.908, 4.885, 17.556], [5.5, 3.906, 19.361], [0.168, 1.055, 18.085], [3.861, 6.542, 18.064], [0.149, 1.793, 23.515], [3.65, 5.604, 21.989], [8.901, 6.718, 21.703], [2.488, 6.402, 14.812], [0.6, 3.448, 16.111], [8.899, 1.471, 21.701], [1.993, 4.221, 19.383], [7.248, 2.965, 19.755], [3.654, 9.49, 23.465], [0.153, 7.045, 23.518], [7.81, 1.574, 16.313], [9.113, 8.827, 19.413], [5.407, 9.438, 21.509], [5.4, 1.467, 21.705], [8.932, 10.33, 18.123], [8.903, 8.191, 23.091], [7.149, 5.603, 21.992], [0.159, 5.043, 19.892], [0.263, 10.488, 19.905], [3.649, 0.354, 21.988], [7.14, 4.236, 23.468], [1.906, 9.439, 21.504], [9.298, 2.453, 18.6], [5.396, 2.942, 23.093], [0.916, 7.264, 15.697], [3.594, 2.888, 19.405], [5.501, 9.209, 19.396], [8.891, 4.19, 21.51], [7.154, 7.044, 23.519], [1.897, 4.189, 21.508], [7.301, 6.593, 17.361], [0.142, 4.236, 23.464], [3.645, 4.239, 23.465], [6.704, 6.311, 15.55], [4.219, 5.197, 14.716], [0.216, 1.318, 16.092], [9.524, 9.736, 12.583], [7.744, 3.411, 15.941], [6.188, 3.607, 15.004], [2.033, 5.727, 17.915], [3.631, 8.087, 19.363], [7.609, 4.498, 17.449], [5.037, 8.785, 16.276], [0.245, 6.672, 17.394], [3.79, 1.39, 17.999], [6.018, 5.326, 14.197], [7.264, 8.24, 19.498], [0.438, 8.652, 12.744], [1.685, 4.62, 15.084], [8.05, 7.924, 13.423], [4.554, 3.795, 15.945], [9.224, 1.227, 14.969], [5.609, 7.816, 12.493], [3.609, 7.598, 16.203], [10.105, 4.775, 17.18]]}, "structure_after_r2SCAN": {"cell_angstrom": [10.5, 10.5, 29.0], "elements": "O Si O O Si O O O Si O O O Si Si O O Si O O Si Si Si O O O O O O O Si Si O O Si O Si Si O Si O O O O O O O Si O O Si O Si O Si O Si O O O Si O O O Si O O Si Si O O O O O O Hf O O Hf O Hf O Hf O O Hf O O O O O O Hf O O Hf Hf O O Hf O Hf O O O O O O Hf Hf Hf O Hf O Hf Hf O Hf O O O O Hf O O O Hf Hf O O Hf O O O Hf O O Hf O O O Hf O O O O O Ga Ga O O O O Ga Sn Sn Ga O O O O Ga Ga O O O", "tags": "111010011110011110000000011011011100110100001000111110100110100100001011222122221211212122112121111122112111112221121122112212211222121112221221111111111111111111111", "positions_angstrom": [[8.726, 7.915, 16.08], [8.112, 8.547, 14.711], [5.954, 6.148, 9.38], [5.727, 4.44, 7.569], [5.006, 8.83, 11.469], [9.86, 3.636, 6.169], [4.069, 10.345, 7.907], [7.72, 7.558, 10.662], [0.832, 1.814, 12.081], [6.877, 3.859, 9.934], [7.047, 5.579, 12.404], [3.89, 1.062, 5.565], [5.192, 7.603, 6.353], [6.11, 1.066, 11.026], [0.88, 4.769, 10.143], [3.228, 5.778, 9.423], [1.626, 6.058, 9.492], [2.062, 2.992, 5.918], [9.553, 6.292, 6.327], [6.739, 4.906, 8.726], [4.602, 10.347, 6.362], [10.162, 10.208, 6.795], [0.714, 2.523, 8.105], [4.682, 3.587, 5.481], [3.867, 2.398, 7.824], [9.016, 9.859, 14.248], [2.268, 1.262, 12.559], [0.279, 1.008, 5.997], [8.9, 2.286, 9.309], [8.482, 8.636, 9.675], [3.622, 2.554, 6.204], [1.357, 7.329, 10.463], [4.894, 1.537, 12.015], [7.22, 7.152, 12.14], [6.201, 0.14, 6.53], [4.479, 6.776, 9.197], [1.156, 7.249, 12.076], [0.582, 1.486, 10.532], [4.22, 1.172, 8.85], [3.232, 0.934, 10.118], [7.399, 4.626, 5.593], [4.439, 8.884, 5.655], [8.222, 4.952, 8.04], [5.248, 6.187, 5.558], [5.694, 1.391, 9.483], [1.017, 6.368, 8.034], [5.783, 4.693, 5.976], [9.318, 7.638, 8.663], [10.615, 5.978, 12.335], [0.095, 4.564, 11.552], [3.771, 9.668, 12.111], [3.511, 0.727, 11.716], [10.18, 1.002, 12.898], [8.778, 4.847, 6.493], [6.171, 9.945, 11.149], [7.301, 9.563, 7.032], [8.658, 9.953, 6.254], [0.857, 3.393, 12.382], [2.573, 6.828, 12.754], [10.303, 7.266, 7.418], [7.462, 1.839, 11.439], [10.142, 0.188, 8.349], [4.367, 7.405, 7.723], [8.111, 3.017, 10.508], [7.586, 9.566, 8.635], [0.325, 8.695, 6.764], [10.347, 1.604, 9.116], [0.586, 2.57, 6.49], [9.112, 3.976, 11.322], [6.732, 8.081, 6.63], [9.202, 9.627, 10.729], [4.426, 8.042, 10.203], [9.421, 9.2, 21.187], [5.922, 6.477, 21.386], [2.422, 7.952, 22.772], [6.016, 7.486, 17.489], [4.164, 1.556, 23.196], [0.668, 0.115, 21.666], [5.915, 3.948, 21.19], [0.668, 5.364, 21.673], [9.719, 3.088, 14.776], [5.924, 7.951, 22.776], [4.237, 5.168, 19.548], [4.273, -0.078, 19.569], [7.67, 0.113, 21.673], [1.09, 7.985, 18.457], [7.668, 1.553, 23.201], [6.59, 9.07, 14.857], [0.672, 9.247, 23.139], [2.42, 6.477, 21.384], [5.38, 9.956, 17.297], [9.283, 4.174, 18.914], [2.418, 1.228, 21.38], [6.122, 2.06, 17.718], [9.416, 2.7, 22.777], [2.579, 9.187, 19.15], [7.367, -0.02, 19.52], [7.506, 5.24, 19.471], [7.975, 1.248, 18.085], [9.548, 6.571, 18.24], [2.416, 2.699, 22.773], [7.675, 9.247, 23.149], [1.752, 2.626, 17.787], [2.575, 0.004, 17.614], [4.171, 6.807, 23.196], [3.84, 2.25, 16.055], [5.35, 4.665, 17.268], [6.009, 3.688, 19.05], [0.67, 0.84, 17.756], [4.322, 6.321, 17.785], [0.668, 1.552, 23.197], [4.17, 5.364, 21.671], [9.421, 6.478, 21.385], [2.842, 6.227, 14.564], [0.982, 3.263, 15.834], [9.418, 1.23, 21.384], [2.496, 3.986, 19.075], [7.762, 2.747, 19.452], [4.174, 9.249, 23.147], [0.673, 6.805, 23.2], [8.191, 1.438, 16.034], [9.594, 8.633, 19.081], [5.927, 9.198, 21.191], [5.92, 1.226, 21.387], [9.44, 10.135, 17.796], [9.423, 7.951, 22.774], [7.669, 5.363, 21.674], [0.679, 4.842, 19.587], [0.77, 10.281, 19.589], [4.169, 0.114, 21.67], [7.659, 3.995, 23.15], [2.426, 9.198, 21.186], [9.792, 2.245, 18.258], [5.916, 2.701, 22.775], [1.26, 7.057, 15.451], [4.09, 2.665, 19.111], [5.972, 8.992, 19.086], [9.41, 3.95, 21.192], [7.673, 6.803, 23.201], [2.416, 3.948, 21.19], [7.741, 6.45, 17.148], [0.661, 3.995, 23.147], [4.165, 3.998, 23.148], [7.078, 6.158, 15.344], [4.567, 5.039, 14.509], [0.628, 1.133, 15.783], [9.716, 9.645, 12.454], [8.116, 3.288, 15.668], [6.573, 3.453, 14.719], [2.512, 5.484, 17.601], [4.097, 7.862, 19.098], [8.04, 4.33, 17.19], [5.364, 8.584, 16.013], [0.732, 6.427, 17.171], [4.271, 1.184, 17.7], [6.354, 5.196, 14.002], [7.744, 8.005, 19.072], [0.653, 8.618, 12.692], [2.063, 4.44, 14.833], [8.264, 7.803, 13.237], [4.95, 3.602, 15.668], [9.567, 1.087, 14.747], [5.725, 7.775, 12.456], [3.947, 7.414, 15.973], [10.547, 4.553, 16.991]]}, "run_times": ["melt and quench of 2 cells with the learned potential PET-MAD, 64 runs (165 atoms): 4,170 to 7,216 s each on 4 vCPUs (AMD EPYC).", "r²SCAN relaxation, 128 runs (165 atoms): 129 to 1,462 s each on 16 vCPUs (AMD EPYC, Intel Xeon).", "HSE06 single point, 4 runs (165 atoms): 573 to 1,313 s each on 16 vCPUs (AMD EPYC, Intel Xeon)."]}